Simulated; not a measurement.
{"material": "amorphous Zn₆₀In₄₀ oxide", "family": "amorphous oxide semiconductors", "design": {"base": "Zn", "second": "In", "second_percent": 40, "third": null, "third_percent": 0, "fourth": null, "fourth_percent": 0}, "nominal_atomic_percent": {"In": 18.18, "O": 54.55, "Zn": 27.27}, "method": "One cell of this glass, which learned potentials quenched from the melt and DFT then relaxed. One cell's values scatter about the glass's. Springs kept the hot anions from pairing. So fast a quench leaves more disorder than a real glass has, and the composition may really crystallise or unmix. VASP then calculated the cells in r²SCAN+rVV10 at one k-point, without spin. A cell counts as relaxed if no force is over 0.15 eV/Å. A learned potential proposes how the ions follow a strain or a field, and directions in which it slides are pinned. That can leave one cell's modulus a fifth too high. The moduli are Voigt's averages, an upper bound. Neighbours are counted within 1.32 times the cation's usual distance to its three nearest anions, and their means are over the cations. The mean bond length averages each kind of bond's median. The formation energy is from the elements' crystals and molecules, whose runs had their own cutoff and k-meshes, with no correction. The electrons' responses are plain r²SCAN's. ε∞ is from our DFT code, by perturbation theory on a 3×3×3 mesh, with the cells as VASP had relaxed them. The ions' part of κ is VASP's, with Born charges from a finite field at one k-point. The spectrum is VASP's, of independent electrons on a 3×3×3 mesh, with the empty bands raised by HSE06's shift. Tauc's line is fitted where α is 30,000 to 200,000 per cm, and no gap is given where it ends well below the cells' lowest transitions. The index is at 633 nm, from our DFT code's ε∞, with that spectrum's dispersion.", "check_against_measurements": {"summary": "Against measurements on dense films and bulk glasses of oxides and oxynitrides, this method's mean error, and its root-mean-square error in a change, were: density 1% low and 5% (45 cases); Young's modulus 18% low and 21% (29 cases); index 1% high and 3% (34 cases); dielectric constant κ 3% low and 37% (76 cases); Tauc gap 13% low and 23% (31 cases, and 1 with no value). Over amorphous materials of all sorts, they were 1% high and 2% for 50 bond lengths, and 1% high and 13% for 53 coordination numbers. No formation energy or thermal conductivity was compared. Those cases had ε∞ from VASP's finite field at one k-point, so the index and κ with our DFT code's ε∞ haven't been compared with measurements.", "properties": {"density": {"bar": "met", "least_change_taken_as_resolved": "12%"}, "Young's modulus": {"bar": "missed, with an error in a change of 21% (23% among films), against a bar of 11% and 64% for predicting no change", "least_change_taken_as_resolved": "26%"}, "refractive index": {"bar": "missed, with an error in a change of 4.1% among films, against a bar of 3.5% and 19% for predicting no change", "least_change_taken_as_resolved": "7%"}, "dielectric constant κ": {"bar": "missed, with an error in a change of 37% (45% among films), against a bar of 15% and 90% for predicting no change", "least_change_taken_as_resolved": "57%"}, "mean bond length": {"bar": "missed, with an error in a change of 2.7% among films, against a bar of 2% and 22% for predicting no change", "least_change_taken_as_resolved": "4%"}, "mean coordination number": {"bar": "missed, with an error in a change of 13% (15% among films), against a bar of 10% and 69% for predicting no change", "least_change_taken_as_resolved": "17%"}}}, "atoms_in_the_cell": {"In": 18, "O": 54, "Zn": 27}, "density_g_per_cm3": 6.273, "youngs_modulus_gpa": 107.508, "mean_coordination": 4.689, "mean_bond_length_angstrom": 2.072, "formation_energy_ev_per_atom": -1.669, "static_dielectric_constant": 13.876, "refractive_index": 2.218, "bulk_modulus_gpa": 119.77, "shear_modulus_gpa": 39.806, "electronic_dielectric_constant": 4.516, "hse06_gap_between_levels_at_gamma_ev": 2.259, "failures": [], "structure_from_the_learned_potential": {"cubic_cell_side_angstrom": 10.772, "positions_angstrom": {"In": [[0.467, 7.386, 8.502], [8.168, 6.457, 8.355], [1.409, 1.062, 6.172], [5.943, 8.038, 6.13], [4.869, 7.999, 9.384], [0.088, 4.118, 8.819], [4.564, 6.026, 1.27], [3.137, 6.194, 3.92], [2.106, 10.03, 8.883], [3.984, 1.159, 4.148], [10.454, 9.935, 0.437], [8.809, 4.418, 2.722], [7.016, 2.085, 5.443], [4.827, 8.701, 3.023], [4.946, 0.543, 7.563], [10.537, 7.859, 3.166], [9.987, 0.982, 8.551], [7.387, 9.16, 0.447]], "O": [[6.045, 1.743, 8.793], [8.419, 1.973, 7.005], [7.839, 3.904, 4.497], [10.682, 1.828, 4.734], [1.496, 5.616, 8.079], [5.447, 0.666, 5.556], [9.833, 0.703, 1.656], [5.3, 2.507, 3.121], [7.75, 9.436, 6.387], [2.926, 0.707, 7.641], [4.873, 6.742, 7.689], [2.269, 10.509, 4.722], [5.883, 7.845, 1.3], [2.161, 8.321, 7.437], [0.997, 9.208, 1.982], [8.785, 10.288, 9.604], [3.788, 1.832, 0.157], [7.805, 0.923, 3.866], [3.783, 9.621, 10.124], [7.944, 5.736, 1.264], [0.192, 10.401, 7.256], [9.868, 5.941, 9.528], [0.95, 8.599, 10.06], [2.749, 5.271, 5.717], [4.02, 10.514, 2.556], [3.414, 6.665, 10.35], [10.636, 3.594, 2.215], [2.626, 2.502, 5.068], [7.816, 3.021, 1.394], [0.44, 2.481, 7.533], [2.146, 1.72, 2.252], [4.078, 7.971, 4.997], [1.524, 3.866, 10.42], [0.478, 6.529, 1.52], [6.638, 8.389, 4.022], [5.538, 9.374, 7.826], [9.998, 4.831, 6.442], [7.084, 7.94, 9.468], [3.997, 3.999, 8.236], [0.832, 0.608, 10.032], [7.127, 4.662, 8.94], [9.137, 8.42, 1.242], [9.387, 2.747, 9.662], [2.954, 4.676, 2.35], [5.417, 5.846, 3.26], [9.761, 9.496, 4.305], [5.11, 4.228, 0.372], [8.985, 6.4, 3.683], [5.519, 3.628, 5.953], [9.661, 7.565, 7.249], [3.284, 7.477, 2.27], [1.204, 7.21, 4.653], [7.119, 6.277, 6.523], [6.41, 0.042, 1.067]], "Zn": [[7.175, 6.903, 2.761], [1.235, 4.768, 1.398], [9.569, 2.346, 0.795], [3.532, 3.573, 6.386], [4.54, 0.112, 0.609], [9.744, 9.219, 6.258], [4.735, 2.881, 9.643], [7.04, 4.385, 0.167], [3.994, 3.055, 1.732], [7.556, 9.597, 8.27], [1.983, 10.595, 2.718], [7.64, 2.795, 8.61], [7.735, 9.873, 4.465], [9.782, 0.581, 3.544], [9.858, 2.956, 6.07], [8.537, 5.657, 5.42], [2.281, 8.756, 5.498], [0.796, 5.718, 5.898], [1.841, 1.95, 0.249], [6.882, 1.515, 2.202], [2.895, 5.005, 9.469], [5.721, 4.927, 7.481], [1.962, 7.774, 0.833], [3.088, 6.589, 7.135], [5.815, 4.214, 4.096], [9.549, 6.598, 0.563], [1.146, 2.728, 3.513]]}}, "structure_relaxed_by_dft": {"cubic_cell_side_angstrom": 10.752, "positions_angstrom": {"In": [[0.47, 7.369, 8.483], [8.154, 6.448, 8.334], [1.405, 1.064, 6.156], [5.927, 8.026, 6.128], [4.855, 7.984, 9.386], [0.077, 4.117, 8.782], [4.554, 6.009, 1.267], [3.125, 6.18, 3.915], [2.091, 10.011, 8.864], [3.984, 1.156, 4.135], [10.43, 9.918, 0.44], [8.794, 4.413, 2.723], [7.008, 2.073, 5.436], [4.82, 8.683, 3.01], [4.931, 0.554, 7.546], [10.521, 7.844, 3.155], [9.963, 0.981, 8.531], [7.374, 9.144, 0.436]], "O": [[6.05, 1.71, 8.803], [8.407, 1.943, 7.0], [7.838, 3.887, 4.501], [10.671, 1.826, 4.722], [1.494, 5.602, 8.057], [5.438, 0.653, 5.544], [9.802, 0.703, 1.65], [5.295, 2.498, 3.106], [7.719, 9.407, 6.372], [2.913, 0.714, 7.632], [4.868, 6.73, 7.692], [2.27, 10.492, 4.717], [5.856, 7.834, 1.265], [2.166, 8.307, 7.432], [0.994, 9.195, 1.977], [8.769, 10.264, 9.593], [3.769, 1.827, 0.134], [7.79, 0.92, 3.856], [3.733, 9.575, 10.139], [7.929, 5.734, 1.267], [0.194, 10.373, 7.247], [9.849, 5.933, 9.508], [0.928, 8.585, 10.039], [2.736, 5.252, 5.702], [4.018, 10.494, 2.552], [3.402, 6.644, 10.328], [10.625, 3.594, 2.223], [2.627, 2.496, 5.048], [7.814, 3.025, 1.392], [0.443, 2.473, 7.513], [2.159, 1.725, 2.248], [4.075, 7.949, 4.994], [1.504, 3.861, 10.392], [0.484, 6.532, 1.519], [6.627, 8.366, 4.007], [5.506, 9.364, 7.831], [9.967, 4.817, 6.466], [7.074, 7.92, 9.445], [3.991, 3.983, 8.216], [0.82, 0.608, 10.012], [7.123, 4.653, 8.917], [9.111, 8.408, 1.264], [9.377, 2.75, 9.643], [2.944, 4.66, 2.351], [5.412, 5.838, 3.253], [9.743, 9.473, 4.289], [5.107, 4.22, 0.372], [8.99, 6.382, 3.686], [5.515, 3.603, 5.942], [9.645, 7.537, 7.224], [3.277, 7.461, 2.268], [1.197, 7.194, 4.646], [7.095, 6.266, 6.51], [6.396, 0.047, 1.048]], "Zn": [[7.178, 6.897, 2.753], [1.231, 4.772, 1.385], [9.572, 2.354, 0.794], [3.525, 3.561, 6.372], [4.517, 0.115, 0.607], [9.726, 9.193, 6.238], [4.747, 2.88, 9.626], [7.041, 4.381, 0.16], [3.968, 3.036, 1.725], [7.526, 9.602, 8.255], [1.977, 10.58, 2.715], [7.629, 2.781, 8.606], [7.723, 9.85, 4.448], [9.77, 0.585, 3.538], [9.831, 2.95, 6.045], [8.514, 5.651, 5.417], [2.283, 8.741, 5.494], [0.78, 5.719, 5.901], [1.826, 1.953, 0.243], [6.877, 1.515, 2.18], [2.89, 4.981, 9.45], [5.71, 4.918, 7.46], [1.982, 7.779, 0.813], [3.09, 6.57, 7.121], [5.802, 4.201, 4.085], [9.535, 6.591, 0.556], [1.168, 2.753, 3.514]]}}, "run_times": ["melt and quench on the learned potential PET-MAD-S 1.6, 6 runs (99 atoms): 2,056 to 3,878 s each on 16 vCPUs (AMD EPYC, Intel Xeon).", "r²SCAN response to a field in our DFT code, 4 runs (99 atoms): 30 to 32 s each on one H100."]}